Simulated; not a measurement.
{"formula": "Rb2NpPuS4", "space_group": "P2/m", "property": "relaxed structure and formation energy", "method": {"name": "r²SCAN+rVV10", "program": "dft", "known_error": "On compounds of Pa to Cm in our tests, with or without rVV10, it missed over 50 measured formation enthalpies by 0.07 to 0.08 eV per atom and 147 volumes by 2.2% on average."}, "notes": ["A learned potential took the relaxation's first steps, and DFT finished it. No distortion of lower symmetry was looked for, except any that an order of spins or orbitals brings, so the crystal may be unstable against one.", "The values with spin–orbit coupling rest on a further run, with no atom moved and the spins started along c. All the others leave it out. With Pa to Cm we haven't tested the coupling's effect on the formation energy against measurement, and it can differ much between functionals and between programs.", "The hull is built from a list of measured and predicted phases of these elements, in the same method. Most of those were relaxed by a learned potential and then loosely by DFT, which in a few left the potential's cell as it was.", "In our tests the cohesive energies of Th to Cm missed by up to 1 eV per atom.", "The density takes Pu's mass number as 244.", "A label such as Rb1 counts that element's sites, in the structure's order.", "The formation energy is relative to bcc Rb, α-Np, distorted δ-Pu (not its usual form, antiferromagnetic in r²SCAN+rVV10, unlike the real metal) and orthorhombic S₈.", "Our list of phases has no other structure of this formula, so none was compared.", "A partly filled 5f shell has several states in r²SCAN, and a calculation can end in one that is up to 0.1 eV per atom above the lowest, with another gap and another ranking of the magnetic orders.", "The moments on neptunium and plutonium are the spins alone, without the orbital moment, which opposes the spin and is usually as large or larger. The real moments on neptunium and plutonium, and their order, may be quite different, or they may vanish. With five 5f electrons plutonium's real moment is about 1 μB at most, and with six it is zero, so a larger spin here doesn't mean a larger real moment.", "Neptunium and plutonium have no stable isotopes, so this crystal is radioactive.", "r²SCAN+rVV10 can choose the wrong magnetic order, or give one to a crystal that really has none."], "caution": "Some of these results are doubtful; see the notes after them.", "values": {"formation_energy_eV_per_atom": -1.945, "energy_above_hull_meV_per_atom": 0, "cohesive_energy_eV_per_atom": 4.77, "band_gap_eV": 0.28, "gap_is_direct": false, "least_direct_gap_eV": 0.46, "density_g_per_cm3": 5.69, "volume_Å3_per_atom": 28.48, "magnetic_order": "ferromagnetic", "kind_of_order_is_decided_in_this_method": false, "net_moment_μB_per_formula_unit": 9.0, "formation_energy_with_spin_orbit_eV_per_atom": -1.912, "band_gap_with_spin_orbit_eV": 0.28, "dimensions_of_bonding": 3, "is_polar": false, "nearest_neighbours_Å": {"Np–S": 2.82, "Pu–S": 2.82, "Rb–S": 3.33}, "neighbours": {"Rb1": "6 S at 3.33 Å [RbS₆ octahedron, angles 77 to 103°]", "Rb2": "6 S at 3.33 Å [RbS₆ octahedron, angles 77 to 103°]", "Np": "6 S (2 at 2.82 and 4 at 2.83 Å) [NpS₆ octahedron, angles 85 to 95°]", "Pu": "6 S (2 at 2.82 and 4 at 2.83 Å) [PuS₆ octahedron, angles 85 to 95°]", "S1": "1 Pu at 2.82 Å, 2 Np at 2.83 Å and 3 Rb at 3.33 Å", "S2": "1 Np at 2.82 Å, 2 Pu at 2.83 Å and 3 Rb at 3.33 Å"}, "lowest_mixture_of_other_formulas": [{"formula": "Rb3NpPu2S6", "space_group": "C2/m", "share_of_atoms": 0.75, "formation_energy_eV_per_atom": -1.948, "structure_is_from": "Alexandria"}, {"formula": "RbNpS2", "space_group": "R-3m", "share_of_atoms": 0.25, "formation_energy_eV_per_atom": -1.922, "structure_is_from": "Alexandria"}], "energy_above_that_mixture_meV_per_atom": -4}, "structure": {"cell": {"a": 7.187, "b": 4.18, "c": 7.959, "beta": 107.64}, "sites": [["Rb", "1a", 0, 0, 0], ["Rb", "1e", 0.5, 0.5, 0], ["Np", "1f", 0, 0.5, 0.5], ["Pu", "1g", 0.5, 0, 0.5], ["S", "2m", 0.2326, 0, 0.6965], ["S", "2n", 0.2683, 0.5, 0.3042]], "relaxed_in": "r²SCAN+rVV10", "before_relaxation": {"source": "a calculated one from the Alexandria database", "space_group": "P2/m", "cell": {"a": 7.156, "b": 4.13, "c": 8.015, "beta": 107.28}, "sites": [["Rb", "1a", 0, 0, 0], ["Rb", "1e", 0.5, 0.5, 0], ["Np", "1f", 0, 0.5, 0.5], ["Pu", "1g", 0.5, 0, 0.5], ["S", "2m", 0.2265, 0, 0.6897], ["S", "2n", 0.2664, 0.5, 0.3102]]}}, "notes_on_the_results": {"notes": ["Through its 6 S, Np shares edges with 2 Np and 4 Pu. Through its 6 S, Pu shares edges with 4 Np and 2 Pu. That count leaves out Rb.", "The relaxed crystal is itself among the listed phases, one from Alexandria.", "The magnetic order is undecided, since the lowest states are too close to rank with confidence.", "The band gap is indirect, from Γ to the zone-boundary point k = (0, 0.5, 0.5). Both edges of the gap belong to the majority spin. The least direct gap within one spin lies at the zone-boundary point k = (0.5, 0.5, −0.5). r²SCAN puts the filled 5f levels of neptunium and plutonium too high and the empty ones too low, so the real gap may be much wider than r²SCAN's. Here k is in the reciprocal axes of the conventional cell.", "Spin–orbit coupling changes the gap by at most a third, and on average narrows the direct gaps by under a third of the least one, so the bands are taken not to be inverted by it.", "A run with spin–orbit coupling can settle in several states, so it was started both afresh and from the saved density of a run without the coupling. The start from the density gives the values with the coupling, since it ended 84 meV per Np or Pu atom below the fresh start, which had a gap of 0.15 eV. These starts can't rule out a still lower state. Each run that read the density was on the DFT code, and its time includes a repeat of the run that saved it."]}, "run_times": {"relaxation_and_ground_state": ["The learned potential PET-OMat, first guess at the structure, which DFT may not use (8 atoms): 9 s on 4 vCPUs (AMD EPYC).", "r²SCAN+rVV10 single point, 7 runs (8 atoms, spin-polarised): from 53 s (80 k-points, light settings) to 3.8 min (96 k-points, light settings) on 4 vCPUs, summing to 13 min.", "r²SCAN+rVV10 single point, 15 runs (spin-polarised): from 35 s (16 atoms, 40 k-points, light settings) to 9.1 min (32 atoms, 24 k-points, light settings) on 16 vCPUs, summing to 66 min.", "r²SCAN+rVV10 relaxation, with its SCF unconverged (8 atoms, 96 k-points, spin-polarised): 71 s on 16 vCPUs (Intel Xeon).", "r²SCAN+rVV10 relaxation (8 atoms, 96 k-points, spin-polarised, 6 steps): 4.6 min on 16 vCPUs (AMD EPYC).", "r²SCAN+rVV10 single point with band energies, 2 runs (8 atoms, 200 k-points, spin-polarised): 2.3 min (bands at 37 k-points) and 2.5 min (bands at 181 k-points) on 16 vCPUs (AMD EPYC).", "r²SCAN+rVV10 single point with band energies (8 atoms, 54 k-points, bands at 15 k-points, spin-polarised): 3.1 min on 4 vCPUs (AMD EPYC).", "r²SCAN+rVV10+SOC single point with band energies, 2 runs (8 atoms, 54 k-points): 2.5 min (bands at 15 k-points) and 8.1 min (with a search for the band edges over many further k-points) on 16 vCPUs (Intel Xeon).", "r²SCAN+rVV10+SOC single point with band energies, 2 runs (8 atoms, 54 k-points): 14 min (bands at 15 k-points) and 24 min (with a search for the band edges over many further k-points) on 4 vCPUs (Intel Xeon).", "Together these used 27 vCPU-hours."]}}